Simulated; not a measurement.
{"formula": "Ag2SbTeSe2", "space_group": "Cmc2_1", "property": "plasma frequency and Fermi velocity", "method": {"name": "r²SCAN+rVV10", "program": "The DFT code and BoltzTraP2 26.3.1", "known_error": "In our tests on 28 metals, its plasma frequencies missed the measured ones by 13% in the median and were mostly too high, most of all in the magnets Fe and FeSn, at 1.7 and 2.6 times the measured."}, "notes": ["BoltzTraP2 interpolated the bands from 258 irreducible k-points. The sums over the Fermi surface are at 300 K, without spin–orbit coupling. The plasma frequency is Drude's, unscreened. All electrons are taken to have one mean free path λ, which isn't calculated. Correlations that make electrons heavier are left out."], "values": {"plasma_frequency_eV": 1.52, "rms_fermi_velocity_1e5_m_per_s": 2.43, "resistivity_times_mean_free_path_1e-16_ohm_m2": 55.5, "lowest_plasma_frequency_eV": 1.04, "highest_plasma_frequency_eV": 1.9, "resistivity_times_mean_free_path_along_best_axis_1e-16_ohm_m2": 35.2, "resistivity_times_mean_free_path_along_worst_axis_1e-16_ohm_m2": 105}, "structure": {"cell": {"a": 12.616, "b": 8.203, "c": 6.902}, "sites": [["Ag", "8b", 0.1807, 0.1491, 0], ["Sb", "4a", 0, 0.3139, 0.4548], ["Te", "4a", 0, 0.2999, 0.8601], ["Se", "8b", 0.17, 0.1523, 0.3784]], "relaxed_in": "r²SCAN+rVV10", "starting_structure": "a calculated one from the Alexandria database"}, "ground_state": {"method": "r²SCAN+rVV10", "program": "dft", "energy_above_hull_meV_per_atom": 145, "magnetic_order": "none"}, "notes_on_the_results": {"notes": ["The plasma frequency is 1.90 eV along c, 1.51 along b and 1.04 along a, with a root mean square of 1.52. On their own k-mesh, these sums have 0.45 states per eV and atom at the Fermi level.", "The resistivity times λ is 35.2 × 10⁻¹⁶ Ω m² along c, 62.0 along b and 105 along a, with a harmonic mean of 55.5."]}, "run_times": {"this_property": ["r²SCAN+rVV10 single point with band energies, 5 runs (12 atoms, 144 k-points): from 17 s (bands at 47 k-points) to 69 s (bands at 320 k-points) on 16 vCPUs (AMD EPYC), summing to 3.7 min.", "BoltzTraP2, band interpolation and Boltzmann transport, 3 runs (12 atoms, 4 bands): from 2 s (47 irreducible k-points) to 2 s (258 irreducible k-points) on 4 vCPUs (Intel Xeon), summing to 6 s.", "Together these used 60 vCPU-minutes."]}}